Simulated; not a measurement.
{"formula": "Rb2CeBr4F2", "space_group": "C2/m", "property": "band gap", "method": {"name": "HSE06, without phonons or spin–orbit coupling, but for the values that name the coupling", "program": "dft", "known_error": "In our three tests on gaps that end in an empty f level, HSE06 without spin–orbit coupling lay 0 to 1.1 eV above the measured optical gap."}, "notes": ["Coordinates of k are in the reciprocal axes of the conventional cell."], "structure": {"cell": {"a": 11.883, "b": 7.883, "c": 5.85, "beta": 102.02}, "sites": [["Rb", "4i", 0.3307, 0, 0.675], ["Ce", "2a", 0, 0, 0], ["Br", "8j", 0.1058, 0.26, 0.7898], ["F", "4i", 0.141, 0, 0.2816]], "relaxed_in": "r²SCAN+rVV10", "starting_structure": "a calculated one from the Alexandria database"}, "values": {"band_gap_eV": 2.37, "gap_type": "indirect", "valence_top_at": "zone-boundary point k = (0, 0, 0.5)", "conduction_bottom_at": "zone-boundary point k = (0.5, 0.5, 0)", "least_direct_gap_eV": 2.4, "least_direct_gap_at": "zone-boundary point k = (0, 0, 0.5)", "band_gap_with_spin_orbit_eV": 2.29}, "ground_state": {"method": "r²SCAN+rVV10", "program": "dft", "energy_above_hull_meV_per_atom": 67, "band_gap_eV": 1.22, "magnetic_order": "none"}, "notes_on_the_results": {"notes": ["The gap with spin–orbit coupling is HSE06's, less the 0.08 eV that the coupling takes from the gap in r²SCAN on this structure."]}, "run_times": {"this_property": ["HSE06 single point with band energies (9 atoms, 60 k-points, bands at 3 k-points): 2.2 min on 16 vCPUs (Intel Xeon).", "r²SCAN single point, 2 runs (9 atoms): 12 s (36 k-points) and 13 s (147 k-points) on 4 vCPUs (Intel Xeon).", "r²SCAN single point with band energies, 2 runs (9 atoms, 36 k-points): 13 s (bands at 13 k-points) and 18 s (bands at 85 k-points) on 4 vCPUs (Intel Xeon).", "r²SCAN+SOC single point with band energies (9 atoms, 36 k-points, with a search for the band edges over many further k-points): 12 s on 16 vCPUs (Intel Xeon).", "Together these used 42 vCPU-minutes.", "Of these, the runs added for a study of the band edges with spin–orbit coupling (methods run: r²SCAN, r²SCAN+SOC) used 6.9 vCPU-minutes.", "A calculation may also rest on runs that weren't added for it."]}}